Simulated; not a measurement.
{"formula": "Ti2Ta6W", "space_group": "P-3m1", "property": "magnetic ground state among collinear orders", "method": {"name": "r²SCAN", "program": "dft", "known_error": "On metals with no moment on V to Ni or in an f shell in our tests, it told rightly whether a magnet has a net moment or is an antiferromagnet in 4 of 7, gave moments to 7 of 18 that have no magnetic order, and made weak magnets' moments several times too large. Its competing phases and elements may have used any of our builds. Put on one zero, their energies agreed within 0.13 meV per atom in nine of ten, but about one magnetic run in fifty ended in another state."}, "notes": ["The moments are spins alone, and a site's is that within a sphere whose radius is about 0.4 of its atom's shortest bond.", "A label such as Ta1 counts that element's sites, in the structure's order.", "The values with spin–orbit coupling rest on a further run, with no atom moved and the spins started along c. All the others leave it out."], "values": {"magnetic_order": "antiferromagnetic", "kind_of_order_is_decided_in_this_method": false, "net_moment_μB_per_formula_unit": 0.0, "site_moments_μB": {"Ti": [0.29, -0.29], "Ta1": [0.1, -0.1], "Ta3": [0.11, -0.11]}, "with_spin_orbit": {"sizes_of_spin_moments_μB": {"Ti": 0.26}}, "without_it_on_the_same_k_points": {"sizes_of_spin_moments_μB": {"Ti": 0.31}}}, "structure": {"cell": {"a": 4.601, "c": 8.614}, "sites": [["Ti", "2d", "1/3", "2/3", 0.4363], ["Ta", "2c", 0, 0, 0.3307], ["Ta", "2d", "1/3", "2/3", 0.1052], ["Ta", "2d", "1/3", "2/3", 0.77], ["W", "1a", 0, 0, 0]], "relaxed_in": "r²SCAN", "starting_structure": "a calculated one from the Alexandria database"}, "ground_state": {"method": "r²SCAN", "program": "dft", "energy_above_hull_meV_per_atom": 45}, "notes_on_the_results": {"notes": ["The magnetic order is undecided, since the lowest states are too close to rank with confidence. The values are for one of them. Spins are opposed in all of the Ti–Ti pairs at 2.87 Å. The spins form alternating (101) layers, 1.7 to 2.0 Å apart. DFT often gives a metal weak moments that the real one lacks, so this one's may not be real.", "This is the lowest state found from 14 collinear starts. With the two compared states relaxed and with the full k-points, this state lies 1.3 meV per Ti below the state without moments."]}}